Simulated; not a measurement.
{"formula": "RuIn3", "space_group": "P4_2/mnm", "property": "an insulator's quasiparticle gap, as photoemission measures it", "method": {"name": "a repeat of G₀W₀, starting from the crystal as relaxed in r²SCAN", "program": "VASP 6.6.1", "settings": {"start": "r²SCAN"}, "as_run": ["G₀W₀ was repeated only on a coarser k-mesh and with the smaller bases, with no estimate of the repeat's own error. The corrections for finer meshes and for the largest basis are our DFT code's in both results, and are unchecked."], "by_quantity": ["band gap, least direct gap: G₀W₀ from r²SCAN"], "the_first_calculation_in_general": "One step of many-body perturbation theory corrects a starting functional's band edges for screened exchange and correlation. Excitons, phonons and spin–orbit coupling, which usually lower absorption edges, are left out. Started from r²SCAN it averaged 0.1 eV above 24 simple solids' measured gaps, and started from HSE06 0.3, scattering by 0.2. From r²SCAN, shallow filled d levels left gaps too narrow, by 1.4 eV in CuCl and 0.5 in ZnO, probably partly because our basis is incomplete. Our DFT code calculates the quasiparticle levels. Our own scripts extrapolate them in plane waves and k-points, interpolate the corrections onto the crystal's denser bands, and for heavy atoms may estimate spin–orbit coupling from its effect in r²SCAN."}, "caution": "Some of these results are doubtful; see the notes after them.", "values": {"band_gap_by_G₀W₀_from_r²SCAN_in_eV": 0.52, "least_direct_gap_by_G₀W₀_from_r²SCAN_in_eV": 0.92, "excess_of_the_least_direct_gap_over_the_band_gap_by_G₀W₀_from_r²SCAN_in_eV": 0.41}, "structure": {"cell": {"a": 7.023, "c": 7.298}, "sites": [["Ru", "4f", 0.1561, 0.1561, 0], ["In", "4c", 0, 0.5, 0], ["In", "8j", 0.3449, 0.3449, 0.2636]], "relaxed_in": "r²SCAN", "starting_structure": "a calculated one from the Materials Project"}, "notes_on_the_results": {"notes": ["VASP repeated G₀W₀ from r²SCAN on the ground state's structure, with its own PAW files, on 2 k-points. A band edge lies off that mesh, so the two codes are taken to differ there as they do on it. VASP also repeated the runs that extrapolate the basis, up to a cutoff of 165 eV in the screening, on a coarse mesh. The corrections for finer meshes and higher cutoffs are our DFT code's.", "Band gap by G₀W₀: 0.52 eV with VASP's runs in place of those of our DFT code, against 0.49 from our DFT code alone. The least direct gap is 0.92 eV, against 0.90.", "G₀W₀ was repeated only on a coarser k-mesh and with the smaller bases, with no estimate of the repeat's own error. The corrections for finer meshes and for the largest basis are our DFT code's in both results, and are unchecked."]}, "run_times": {"this_calculation": ["VASP, G₀W₀@r²SCAN quasiparticle energies with their ground state, 2 runs (16 atoms, 2 k-points): 8.3 min (976 bands, 100 eV screening cutoff) and 12 min (1,040 bands, 105 eV screening cutoff) on 16 vCPUs.", "VASP, G₀W₀@r²SCAN quasiparticle energies with their ground state (16 atoms, 2 k-points, 1,920 bands, 165 eV screening cutoff): 14 min on 60 vCPUs (Intel Xeon).", "Together these used 20 vCPU-hours."]}}